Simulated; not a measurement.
{"formula": "Mg2Si", "space_group": "Fm-3m", "property": "the electronic and static permittivities, Born charges and optical vibrations at Γ", "method": {"name": "the dielectric response, starting from the crystal as relaxed in HSEsol", "program": "our DFT code", "run_in": "HSEsol", "as_run": ["Our DFT code calculated the response to a field and the vibrations at Γ by perturbation theory in HSEsol, for the relaxed crystal."], "by_quantity": ["birefringence: HSEsol, of the electrons alone, at long wavelengths; in size", "refractive index: HSEsol, of the electrons alone, at long wavelengths"], "in_general": "Perturbation theory gives the electronic permittivity and, except in most magnets, the Born charges. Where it can't take the ground state's functional, another stands in. Harmonic vibrations give the ions' part. Against measurements, r²SCAN's electronic permittivity was typically 5% off (HSE06's 2%), at worst 31% high or 66% low, and the top frequency 3%. Across 120 crystals, r²SCAN's static permittivity was typically 4% off below 20, and 21% above. Our DFT code gives the electrons' response and force constants. A repeat uses VASP. Our own scripts take slopes where runs give only forces or Berry phases, impose symmetry and sum rules, find the modes, and apply Gonze and Lee's formulas."}, "notes": ["Our DFT code calculated the response to a field and the vibrations at Γ by perturbation theory in HSEsol, for the relaxed crystal."], "structure": {"cell": {"a": 6.31}, "sites": [["Mg", "8c", 0.25, 0.25, 0.25], ["Si", "4a", 0, 0, 0]], "relaxed_in": "HSEsol", "starting_structure": "a measured one from the Crystallography Open Database"}, "values": {"electronic_permittivity": 12.92, "static_permittivity": 20.2, "refractive_index": 3.595, "birefringence": 0, "lowest_optical_vibration_at_Γ_in_cm⁻¹": 266, "highest_vibration_at_Γ_without_the_longitudinal_shift_in_cm⁻¹": 286, "highest_vibration_at_Γ_with_the_longitudinal_shift_in_cm⁻¹": 358}, "notes_on_the_results": {"notes": ["Electronic permittivity ε∞, with the ions held: 12.92. Well below the gap and above the vibrations, the mean gives a refractive index of 3.595.", "Born charges in e, as means over directions: Mg +1.84, Si −3.67.", "Static permittivity, with the ions free and the cell held: 20.2. The ions' part comes from the vibration at 286 cm⁻¹, whose kinetic energy is 63% Si and 37% Mg.", "Optical vibrations at Γ, without the longitudinal shift, in cm⁻¹: 266 (×3), 286* (×3). Those marked * are infrared-active. The lowest one's kinetic energy is 100% Mg, and the highest one's 63% Si and 37% Mg. With the field that a long polar wave brings, the highest frequency in any direction is 358 cm⁻¹."]}, "run_times": {"this_calculation": ["Our DFT code, HSEsol DFPT Γ-point phonons with their ground state (3 atoms, 6×6×6 k-mesh): 2.2 min on 16 vCPUs (Intel Xeon).", "Our DFT code, HSEsol single point (3 atoms, 4×4×4 k-mesh): 11 s on 16 vCPUs (Intel Xeon).", "Our DFT code, HSEsol DFPT permittivity and Born charges with their ground state (3 atoms, 4×4×4 k-mesh, 8×8×8 k-mesh for the field's response in a reduced basis, 3×3×3 k-mesh for the exact exchange in that response): 85 s on 16 vCPUs (Intel Xeon).", "Together these used 62 vCPU-minutes."]}}